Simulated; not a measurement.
{"formula": "SrGa2Si2O8", "space_group": "P2_1/c", "property": "point defect", "of": {"defect": "Sr vacancy"}, "method": {"name": "DD-RSH-CAM supercell at one k-point, with the atoms held where r²SCAN left them after a search in PBEsol, and corrected for its size", "program": "VASP 6.6.1, with our DFT code for the band gap and the permittivities, and pydefect 0.10.1 for the correction"}, "notes": ["Charges from +2 to −2 were calculated, in a supercell of 104 atoms whose images lie 12.2 Å apart. There, at one mean-value k-point, away from Γ, VASP relaxed 48 defect structures with PBEsol, and then, with r²SCAN, the best at each charge that the defect held. A relaxation stops, often at its first step in the second functional, once it is predicted to gain under 4 meV more in the first or 8 meV in the second, and that gain is counted. One that runs out of steps may have up to 50 meV left. The size correction (after Kumagai and Oba) uses a static permittivity of 6.5 to 7.1 by axis.", "VASP then ran DD-RSH-CAM on four of the defect's structures and on the perfect cell, with the atoms held. Those are the states that were stable in r²SCAN or might become so, and the hybrid hasn't tested any other charge. The valence-band top is the perfect cell's highest level, moved by r²SCAN's step from its k-point to the true top, and the gap of 8.6 eV is DD-RSH-CAM's by our DFT code. DD-RSH-CAM's share of exact exchange falls from 100% at short range to 37% at long range, which is the inverse of the crystal's electronic permittivity, and is half way between at 0.4 Å.", "In our tests on nine oxides of Zn, Cd or main-group metals, DD-RSH-CAM's gap was always wider than the measured one, by 0.7 eV on average. So this gap may be too wide, and levels may lie nearer one edge or both than is given.", "The remaining notes are on the crystal's structure and ground state.", "The gap in r²SCAN is typically 20 to 30% too narrow, by our tests."], "caution": "Some of these results are doubtful; see the notes after them.", "values": {"host_band_gap_eV": 8.6, "stable_charges": [0, -1, -2], "further_charges_may_be_stable": true, "transition_levels": [{"charges": "0/-1", "above_valence_band_eV": 2.01, "below_conduction_band_eV": 6.59}, {"charges": "-1/-2", "above_valence_band_eV": 3.43, "below_conduction_band_eV": 5.17}]}, "structure": {"cell": {"a": 8.406, "b": 9.512, "c": 9.01, "beta": 90.72}, "sites": [["Sr", "4e", 0.2484, 0.0865, 0.1113], ["Ga", "4e", 0.0731, 0.6902, 0.0534], ["Ga", "4e", 0.4305, 0.0747, 0.7282], ["Si", "4e", 0.0595, 0.0817, 0.7435], ["Si", "4e", 0.4463, 0.7008, 0.062], ["O", "4e", 0.0115, 0.0689, 0.3098], ["O", "4e", 0.0593, 0.6285, 0.6232], ["O", "4e", 0.0635, 0.1932, 0.6074], ["O", "4e", 0.2365, 0.0741, 0.8197], ["O", "4e", 0.2747, 0.6441, 0.0067], ["O", "4e", 0.4261, 0.1965, 0.5727], ["O", "4e", 0.4382, 0.6363, 0.6193], ["O", "4e", 0.4842, 0.0985, 0.3058]], "relaxed_in": "r²SCAN", "starting_structure": "a calculated one from the Materials Project"}, "ground_state": {"method": "r²SCAN", "program": "our DFT code", "energy_above_hull_meV_per_atom": 0, "magnetic_order": "none"}, "notes_on_the_results": {"notes": ["As the Fermi level rises through the gap, the defect's charge goes from 0 to −1, then −2. (0/−1) lies 2.01 eV above the valence-band top and 6.59 eV below the conduction-band bottom. (−1/−2) lies 3.43 eV above the valence-band top and 5.17 eV below the conduction-band bottom. No positive state was found to be stable in the gap.", "Counting from the valence-band top, the study from r²SCAN's energies, in HSE06's gap of 6.0 eV, has (0/−1) not settled; (−1/−2) at 2.43 eV. That puts (−1/−2) 3.53 eV below HSE06's conduction-band bottom. That study's energy at a charge of −1 isn't plain r²SCAN's, whose self-interaction tends to spread a carrier. The trapped hole's energy is taken from its orbital, as calculated in the same structure without that carrier.", "At a charge of −2, its 7 nearest O (at first 2.57 to 2.70 Å away) move about 0.1 Å outwards. At a charge of −1, with one unpaired electron and 83% of the atoms' spin on one O, its 7 nearest O (at first 2.57 to 2.70 Å away) move about 0.1 Å outwards. At a charge of 0, its 7 nearest O (at first 2.57 to 2.70 Å away) move by up to 0.2 Å outwards and 0.1 Å inwards, and two O have formed a bond of 1.55 Å.", "At a charge of 0, DD-RSH-CAM leaves a force of 2.9 eV/Å, net of any in the perfect cell, on an atom, so that state might gain up to some tenths of an eV by relaxing. With self-interaction taken out, the study in r²SCAN traps a hole 2.43 eV from the valence-band top, at a charge of −1. Methods can differ by half an eV or more on such a carrier, even on one structure.", "At a charge of +2 and +1 at least one starting structure didn't settle, or rearranged the whole cell, and is left out. At a charge of 0 or above, the vacancy's holes can bond the anions around it in many ways. So further starting structures brought those anions together, or moved one towards the empty site. The most promising new structures, if any, were also relaxed in r²SCAN, and count where it finds them clearly lower. A still lower one isn't ruled out. At a charge of +2, r²SCAN's own state would be stable. It is left out, since this method can't put a further hole's energy on the same footing as the trapped first one's, so the defect may well turn positive.", "The remaining notes are on the crystal's structure and ground state.", "Learned potentials relaxed some other structures of this formula and put them higher, and DFT didn't calculate them, so one may still be lower."], "on_the_method": {"known_error": "This sort of defect wasn't checked systematically, but donors' levels deeper than 0.1 eV were 0.4 eV from measured ones on average, and anion vacancies' 0.2 eV."}}, "run_times": {"this_property": ["Our DFT code, r²SCAN DFPT permittivity and Born charges with their ground state (52 atoms, 16 k-points, further k-points of its own for the field's response): 47 s on 16 vCPUs (AMD EPYC).", "Our DFT code, RPA@r²SCAN dielectric matrix at one q-point with its ground state (52 atoms, 1 k-point, 3,005 empty bands, 100 eV screening cutoff): 89 s on 16 vCPUs (AMD EPYC).", "Our DFT code, DD-RSH-CAM single point (52 atoms, 8 k-points): 84 s on 32 vCPUs (AMD EPYC).", "Our DFT code, r²SCAN single point (52 atoms, 16 k-points): 17 s on 16 vCPUs (Intel Xeon).", "Our DFT code, HSE06 single point (52 atoms, 8 k-points): 2.5 min on 32 vCPUs (Intel Xeon).", "Our DFT code, r²SCAN single point with band energies (52 atoms, 36 k-points, bands at 4 k-points): 33 s on 16 vCPUs (Intel Xeon).", "Our DFT code, r²SCAN DFPT Γ-point phonons, permittivity and Born charges with their ground state (52 atoms, 16 k-points, further k-points of its own for the field's response): 5.0 min on 16 vCPUs (Intel Xeon).", "pydefect, finite-size charge corrections, 45 runs: 2 to 4 s each on 4 vCPUs, summing to 1.8 min.", "Its runs, timed or not, include those on the perfect crystal, and the semilocal search for the defect's structures."]}}